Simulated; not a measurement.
{"formula": "TaCo4Ir", "space_group": "F-43m", "property": "optical response and colour of a metal", "method": {"name": "r²SCAN", "program": "dft", "known_error": "In our tests on 21 metals, its reflectance near 633 nm missed the measured one by 4 percentage points in the median, but by 19 to 28 in copper, TiN and AuAl₂, and in an earlier test by 38 in VN."}, "notes": ["The spectrum is that of independent particles, without local fields or spin–orbit coupling. The free electrons' damping isn't calculated, but taken as 0.1 eV. The transitions between bands are smeared by 0.1 eV, and their lifetimes, which would smooth peaks and dips, are left out.", "A reflectance is a flat surface's at normal incidence, and the colour is that of its mirror reflection in daylight. They and ε are means over polarisations. The film is free-standing and has that mean ε, and the sunlight is AM1.5G. The sphere is far smaller than the wavelength, and a value for a range is a mean over photon energy. The dip is the lowest clear local minimum from 390 to 750 nm, and its place is only rough.", "These are the figures of the magnetic order that is given, and can change much with that order. The plasma energy and colour can be far off if the moments are false.", "The lowest plasmon is taken as the first energy at which ε₁ rises through zero with an ε₂ under 2, or under 5 if that zero is sharp. The strongest peak of energy loss can lie far higher. Over 8 eV ε₁ often grazes zero, so the plasmon can be many eV wide, and another zero could have counted. Its energy hasn't been tested against measurement.", "The remaining notes are on the crystal's structure and ground state.", "r²SCAN puts the magnetic metals Cr, Fe and Co too low in energy beside many of their compounds, so one that has been made can seem unstable, most of all where that element is among its competing phases.", "r²SCAN can give a metal moments that are too large, or that the real one lacks, and can choose the wrong order."], "values": {"unscreened_plasma_energy_of_free_electrons_eV": 3.12, "lowest_plasmon_eV": 10.7, "interband_onset_eV": null, "reflectance_percent": {"450 nm": 55, "550 nm": 56, "633 nm": 54, "650 nm": 55}, "permittivity_at_633_nm": {"ε1": 0.95, "ε2": 21}, "dip_in_reflectance": {"wavelength_nm": 600, "reflectance_percent": 51}, "interband_ε2": {"0.5 eV": 116, "0.75 eV": 77, "1 eV": 60, "1.25 eV": 40, "1.5 eV": 33, "2 eV": 20, "3 eV": 22, "5 eV": 10}, "colour_CIELAB": {"L*": 79, "a*": -2, "b*": -1, "C*": 2}, "sunlight_absorbed_by_an_opaque_piece_percent": 38, "daylight_through_a_10_nm_film_percent": 18, "absorption_of_a_small_sphere_in_water_um2_per_um3": {"400 to 700 nm": 11, "700 to 1350 nm": 4.0}, "mean_interband_ε2_from_800_to_2500_nm": 61}, "structure": {"cell": {"a": 6.662}, "sites": [["Ta", "4a", 0, 0, 0], ["Co", "16e", 0.6248, 0.6248, 0.6248], ["Ir", "4c", 0.25, 0.25, 0.25]], "relaxed_in": "r²SCAN", "starting_structure": "a calculated one from the Alexandria database"}, "ground_state": {"method": "r²SCAN", "program": "dft", "energy_above_hull_meV_per_atom": 16, "magnetic_order": "ferromagnetic"}, "notes_on_the_results": {"notes": ["The mean ε₁ first rises through zero at 0.25 eV, but with an ε₂ of 153 that is too damped to count as a plasmon. The lowest zero that is sharp, or has little loss, is the plasmon at 10.70 eV.", "The mean ε₂ of the transitions between bands is already over 1 at 0.3 eV, the lowest energy that is looked at, so no onset is given. A clear window, in which it stays under 1 just above the plasmon, is looked for only where the plasmon lies under 5 eV.", "Between 0.5 and 5 eV, a small sphere of it in water absorbs with its most prominent peak at 2.00 eV, where its cross-section for each volume is 9.7 μm² per μm³ and ε is 2.4 + 20i. By 5 eV that cross-section has risen further, to 46. The sphere's plasmon needs ε₁ near −3.5 and a small ε₂."]}, "run_times": {"this_property": ["r²SCAN single point with independent-particle optics (6 atoms, 11×11×11 k-mesh, 108 bands, k·p interpolation between the k-points, spin-polarised): 86 s on 4 vCPUs (AMD EPYC)."]}}